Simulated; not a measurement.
{"formula": "Sr2Cu(BO3)2", "space_group": "C2/m", "property": "magnetic ground state among collinear orders", "method": {"name": "r²SCAN+U (U = 3 eV on Cu)", "program": "dft", "known_error": "It can choose the wrong order, or give one to a crystal that really has none, and on three antiferromagnets of divalent Cu in our tests, r²SCAN with a U made the strongest coupling 1.3 to 1.9 times the measured one. Its competing phases and elements may have used any of our builds. Put on one zero, their energies agreed within 0.13 meV per atom in nine of ten, but about one magnetic run in fifty ended in another state."}, "notes": ["The moments are spins alone, and a site's is that within a sphere whose radius is about 0.4 of its atom's shortest bond.", "A label such as O2 counts that element's sites, in the structure's order.", "In our tests on ten oxides and oxychlorides of divalent Cu, the gap in r²SCAN with a U missed measured ones by 0.4 eV on average, and was from 1.0 too narrow to 0.4 too wide."], "caution": "Some of these results are doubtful; see the notes after them.", "structure": {"cell": {"a": 9.834, "b": 4.993, "c": 5.886, "beta": 115.84}, "sites": [["Sr", "4i", 0.1992, 0, 0.6943], ["Cu", "2a", 0, 0, 0], ["B", "4i", 0.4719, 0, 0.2344], ["O", "4i", 0.3222, 0, 0.1702], ["O", "8j", 0.0539, 0.263, 0.271]], "relaxed_in": "r²SCAN+U (U = 3 eV on Cu)", "starting_structure": "a calculated one from the Alexandria database"}, "values": {"magnetic_order": "antiferromagnetic", "kind_of_order_is_decided_in_this_method": true, "net_moment_μB_per_formula_unit": 0.0, "site_moments_μB": {"Cu": [0.68, -0.68], "O2": [0.05, -0.05]}, "list_of_orders": [{"order": "the ground state's order (spins opposed in all of the Cu–Cu pairs at 5.00 Å, half at 5.51 Å and all at 5.89 Å)", "energy_meV_per_magnetic_atom": -33}, {"order": "spins opposed in all of the Cu–Cu pairs at 5.00 Å, half at 5.51 Å and none at 5.89 Å", "energy_meV_per_magnetic_atom": -33}, {"order": "spins opposed in none of the Cu–Cu pairs at 5.00 Å, all at 5.51 Å and none at 5.89 Å", "energy_meV_per_magnetic_atom": 0.0}, {"order": "spins opposed in none of the Cu–Cu pairs at 5.00 Å, all at 5.51 Å and all at 5.89 Å", "energy_meV_per_magnetic_atom": 0.0}, {"order": "parallel spins", "energy_meV_per_magnetic_atom": 0}]}, "ground_state": {"method": "r²SCAN+U", "program": "dft", "energy_above_hull_meV_per_atom": 6}, "notes_on_the_results": {"notes": ["By their coarse meshes of k-points, the list's energies can be several meV off.", "The crystal lies 6 meV per atom above another structure of this formula, a measured one (COD 1510650) in space group P2_1/c.", "Spins are opposed in all of the Cu–Cu pairs at 4.99 Å and in half at 5.51 Å. The spins form alternating (1 1 −1) layers, 3.8 Å apart.", "This is the lowest state found from seven collinear starts. The list's distances and energies, per Cu, are from rougher runs with fewer k-points, on the structure relaxed from parallel spins. With the two compared states relaxed and with the full k-points, this state lies 33 meV per Cu below parallel spins. The list leaves out further states, from 0.0 up.", "The electrons with a U may settle in several states, and this is the lowest that a search found in this cell."]}}